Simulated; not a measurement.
{"formula": "CH8N3O3P", "space_group": "P2_1", "property": "orbital make-up of the electronic states", "method": {"name": "r²SCAN+rVV10, with Löwdin's projections of the states", "program": "our DFT code", "known_error": "In our tests on 61 crystals, our DFT code and VASP agreed within 0.05 eV on a centre and 1 point on a share nine times in ten, but another choice of orbitals often changes a share by 10 to 60% of itself, and typically moves a centre by 0.1 eV, or by 0.3 for an early metal's d and 0.7 for a metal's p."}, "notes": ["Our DFT code projects the states on free atoms' orbitals, made orthogonal by Löwdin's method, and our own script averages over energy, so counts and shares are approximate.", "A shell's centre is the mean energy of the middle 80% of its filled states, over all its element's atoms, and its marks are the means around their 10% and 90% points. Its count includes its share of the bonds, so a formally empty shell has one too.", "What a shell has below the lowest energy that is counted, as in the 2s bands of N, O and F, is left out, so its count can be short.", "Energies are from the valence-band top, and states are counted down to −12 eV. A shell may have gaps between its marks, so its centre is a mean and needn't be a level. Weight in a distant band can pull a mark far out, and the centre too.", "The shares of the highest filled and the lowest empty state are means over any states that are degenerate with them. Those within 0.3 eV can differ, since a flatter band nearby can outweigh that state.", "The rest of the states lies in shells that aren't named, such as most elements' outer s, or in no orbital, as between the atoms.", "The remaining notes are on the crystal's structure and ground state.", "In a crystal of molecules, the gap in r²SCAN+rVV10 was typically 35 to 45% narrower than by G₀W₀ in our tests."], "structure": {"cell": {"a": 4.262, "b": 7.372, "c": 9.167, "beta": 99.08}, "sites": [["C", "2a", 0.1871, 0, 0.3226], ["H", "2a", 0.0472, 0.6389, 0.8554], ["H", "2a", 0.0815, 0.7031, 0.6097], ["H", "2a", 0.1228, 0.0586, 0.5299], ["H", "2a", 0.1858, 0.9571, 0.102], ["H", "2a", 0.2211, 0.4533, 0.1419], ["H", "2a", 0.4537, 0.846, 0.4769], ["H", "2a", 0.4465, 0.2124, 0.9383], ["H", "2a", 0.4899, 0.7924, 0.294], ["P", "2a", 0.4462, 0.9435, 0.8298], ["O", "2a", 0.3345, 0.889, 0.6726], ["O", "2a", 0.3377, 0.8234, 0.947], ["O", "2a", 0.3318, 0.1459, 0.8479], ["N", "2a", 0.0773, 0.1016, 0.4233], ["N", "2a", 0.1081, 0.0371, 0.1794], ["N", "2a", 0.3776, 0.8602, 0.367]], "relaxed_in": "r²SCAN+rVV10", "starting_structure": "a measured one from the Crystallography Open Database"}, "values": {"filled_shells": {"C 2p": {"electrons_per_atom": 1.8, "centre_eV": -5.79, "lower_mark_eV": -8.4, "upper_mark_eV": -4.4}, "H 1s": {"electrons_per_atom": 0.5, "centre_eV": -6.61, "lower_mark_eV": -9.5, "upper_mark_eV": -2.2}, "P 3p": {"electrons_per_atom": 1.5, "centre_eV": -5.29, "lower_mark_eV": -7.5, "upper_mark_eV": -2.7}, "O 2p": {"electrons_per_atom": 5.0, "centre_eV": -2.64, "lower_mark_eV": -7.0, "upper_mark_eV": -0.7}, "N 2p": {"electrons_per_atom": 4.2, "centre_eV": -4.6, "lower_mark_eV": -9.1, "upper_mark_eV": -0.2}}, "shares_within_0.3_eV_of_the_valence_band_top_percent": {"N 2p": 92, "O 2p": 6, "the rest": 1}, "shares_within_0.3_eV_of_the_conduction_band_bottom_percent": {"C 2p": 39, "N 2p": 33, "H 1s": 6, "P 3p": 3, "O 2p": 1, "the rest": 19}, "shares_of_the_highest_filled_state_percent": {"N 2p": 93, "O 2p": 5, "H 1s": 1, "the rest": 1}, "shares_of_the_lowest_empty_state_percent": {"C 2p": 40, "N 2p": 32, "P 3p": 7, "H 1s": 4, "O 2p": 1, "the rest": 16}}, "ground_state": {"method": "r²SCAN+rVV10", "program": "our DFT code", "energy_above_hull_meV_per_atom": 74, "magnetic_order": "none"}, "notes_on_the_results": {"notes": ["The remaining notes are on the crystal's structure and ground state.", "Its volume ends 7% smaller than in the measured structure from which it began. The calculation leaves out thermal and zero-point expansion."]}, "run_times": {"this_property": ["Our DFT code, r²SCAN+rVV10 single point with density of states (32 atoms, 72 k-points, 624-point k-mesh for the density of states): 59 s on 16 vCPUs (AMD EPYC)."]}}